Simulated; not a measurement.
{"formula": "PdCu6Au12", "space_group": "R-3", "property": "orbital make-up of the electronic states", "method": {"name": "r²SCAN, with Löwdin's projections of the states", "program": "our DFT code", "known_error": "In our tests on 61 crystals, our DFT code and VASP agreed within 0.05 eV on a centre and 1 point on a share nine times in ten, but another choice of orbitals often changes a share by 10 to 60% of itself, and typically moves a centre by 0.1 eV, or by 0.3 for an early metal's d and 0.7 for a metal's p."}, "notes": ["Our DFT code projects the states on free atoms' orbitals, made orthogonal by Löwdin's method, and our own script averages over energy, so counts and shares are approximate.", "A shell's centre is the mean energy of the middle 80% of its filled states, over all its element's atoms, and its marks are the means around their 10% and 90% points. Its count includes its share of the bonds, so a formally empty shell has one too.", "Energies are from the Fermi level, and states are counted down to −12 eV. A shell may have gaps between its marks, so its centre is a mean and needn't be a level. Weight in a distant band can pull a mark far out, and the centre too.", "Densities of states are of both spins, and are converged to about 5%, except beside narrow peaks and in dips. Those at the Fermi level are averaged over about 0.1 eV, so beside a steep edge they take in its tail.", "These states are calculated without spin–orbit coupling, which would split Au 5d."], "caution": "Some of these results are doubtful; see the notes after them.", "structure": {"cell": {"a": 12.22, "c": 6.884}, "sites": [["Pd", "3a", 0, 0, 0], ["Cu", "18f", 0.0324, 0.2814, 0.3306], ["Au", "18f", 0.0066, 0.1406, 0.6622], ["Au", "18f", 0.0645, 0.5587, 0.6721]], "relaxed_in": "r²SCAN", "starting_structure": "a calculated one from the Alexandria database"}, "values": {"filled_shells": {"Pd 4d": {"electrons_per_atom": 9.5, "centre_eV": -2.33, "lower_mark_eV": -5.2, "upper_mark_eV": -1.1}, "Cu 3d": {"electrons_per_atom": 9.8, "centre_eV": -2.41, "lower_mark_eV": -4.2, "upper_mark_eV": -1.7}, "Au 5d": {"electrons_per_atom": 9.7, "centre_eV": -4.6, "lower_mark_eV": -6.5, "upper_mark_eV": -2.2}}, "states_at_the_fermi_level_per_eV_per_atom": 0.29, "mean_states_per_eV_per_atom_in_ranges_from_the_fermi_level": {"−1.5 to 0 eV": 0.41, "−0.3 to 0 eV": 0.28, "0 to 0.3 eV": 0.28, "0 to 1.5 eV": 0.27}, "shares_at_the_fermi_level_percent": {"Au 5d": 19, "Cu 3d": 11, "Pd 4d": 7, "the rest": 63}, "states_at_the_fermi_level_per_eV_per_atom_of_its_element": {"Pd 4d": 0.39, "Cu 3d": 0.096, "Au 5d": 0.087}}, "ground_state": {"method": "r²SCAN", "program": "our DFT code", "energy_above_hull_meV_per_atom": 24, "magnetic_order": "none"}, "notes_on_the_results": {"notes": ["Within 1.5 eV of the Fermi level the density of states, per eV and atom and averaged over about 0.1 eV, is highest (1.46) at the lower end of that range. Within 1.5 eV of the Fermi level it is lowest (0.25) at −0.35 eV.", "The rest of the states lies in shells that aren't named, such as most elements' outer s, or in no orbital, as between the atoms. At the Fermi level it is so large that the named shells are a poor description. Most metals' empty p shells aren't projected on, so their neighbours' counts and shares take in part of that weight."]}, "run_times": {"this_property": ["Our DFT code, r²SCAN single point with density of states (19 atoms, 6×6×6 k-mesh, 12×12×12 k-mesh for the density of states): 4.3 min on 16 vCPUs (Intel Xeon)."]}}